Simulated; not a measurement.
{"formula": "Fr2NaAcCl6", "space_group": "Fm-3m", "property": "band gap", "method": {"name": "HSE06, without phonons or spin–orbit coupling, but for the values that name the coupling", "program": "dft"}, "notes": ["The change that spin–orbit coupling makes to the gap is from HSE06 made self-consistent with it.", "The remaining notes are on the crystal's structure and ground state.", "Nearly all the compounds of Fr from which the hull is built are copies of like elements' compounds, so a missing competing phase is likelier than usual."], "values": {"band_gap_eV": 6.26, "gap_type": "direct", "valence_top_at": "Γ", "conduction_bottom_at": "Γ", "least_direct_gap_eV": 6.26, "band_gap_with_spin_orbit_eV": 6.23, "least_direct_gap_with_spin_orbit_eV": 6.23}, "structure": {"cell": {"a": 11.099}, "sites": [["Fr", "8c", 0.25, 0.25, 0.25], ["Na", "4a", 0, 0, 0], ["Ac", "4b", 0.5, 0.5, 0.5], ["Cl", "24e", 0.2439, 0, 0]], "relaxed_in": "r²SCAN+rVV10", "starting_structure": "a guess, made by putting other elements into another crystal's structure, with its cell estimated from like compounds, by learned potentials and a fit to DFT's volumes"}, "ground_state": {"method": "r²SCAN+rVV10", "program": "dft", "energy_above_hull_meV_per_atom": 28, "band_gap_eV": 5.57, "band_gap_with_spin_orbit_eV": 5.55, "magnetic_order": "none"}, "notes_on_the_results": {"on_the_method": {"known_error": "In our tests on 19 halides to which it gave over 6 eV, HSE06 was 2 eV narrower than the measured gap on average."}}, "run_times": {"this_property": ["HSE06 single point with band energies (10 atoms, 16 k-points, bands at 2 k-points): 8 s on 16 vCPUs (AMD EPYC).", "HSE06 single point (10 atoms, 16 k-points): 5 s on 16 vCPUs (AMD EPYC).", "HSE06+SOC single point (10 atoms, 16 k-points): 92 s on 32 vCPUs (AMD EPYC).", "Together these used 53 vCPU-minutes."]}}